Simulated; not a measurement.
{"material": "amorphous Sn₄₃In₃₉Ga₁₈ oxide", "family": "amorphous oxide semiconductors", "design": {"base": "Sn", "second": "In", "second_percent": 39, "third": "Ga", "third_percent": 18, "fourth": null, "fourth_percent": 0}, "nominal_atomic_percent": {"Ga": 6.63, "In": 14.36, "O": 63.17, "Sn": 15.84}, "method": "One cell of this glass, which learned potentials quenched from the melt and DFT then relaxed. One cell's values scatter about the glass's. Springs kept the hot anions from pairing. So fast a quench leaves more disorder than a real glass has, and the composition may really crystallise or unmix. VASP then calculated the cells in r²SCAN+rVV10 at one k-point, without spin. A cell counts as relaxed if no force is over 0.15 eV/Å. A learned potential proposes how the ions follow a strain or a field, and directions in which it slides are pinned. That can leave one cell's modulus a fifth too high. The moduli are Voigt's averages, an upper bound. Neighbours are counted within 1.32 times the cation's usual distance to its three nearest anions, and their means are over the cations. The mean bond length averages each kind of bond's median. The formation energy is from the elements' crystals and molecules, whose runs had their own cutoff and k-meshes, with no correction. The electrons' responses are plain r²SCAN's. ε∞ is from our DFT code, by perturbation theory on a 3×3×3 mesh, with the cells as VASP had relaxed them. The ions' part of κ is VASP's, with Born charges from a finite field at one k-point. The spectrum is VASP's, of independent electrons on a 3×3×3 mesh, with the empty bands raised by HSE06's shift. Tauc's line is fitted where α is 30,000 to 200,000 per cm, and no gap is given where it ends well below the cells' lowest transitions. The index is at 633 nm, from our DFT code's ε∞, with that spectrum's dispersion.", "check_against_measurements": {"summary": "Against measurements on dense films and bulk glasses of oxides and oxynitrides, this method's mean error, and its root-mean-square error in a change, were: density 1% low and 5% (45 cases); Young's modulus 18% low and 21% (29 cases); index 1% high and 3% (34 cases); dielectric constant κ 3% low and 37% (76 cases); Tauc gap 13% low and 23% (31 cases, and 1 with no value). Over amorphous materials of all sorts, they were 1% high and 2% for 50 bond lengths, and 1% high and 13% for 53 coordination numbers. No formation energy or thermal conductivity was compared. Those cases had ε∞ from VASP's finite field at one k-point, so the index and κ with our DFT code's ε∞ haven't been compared with measurements.", "properties": {"density": {"bar": "met", "least_change_taken_as_resolved": "12%"}, "Young's modulus": {"bar": "missed, with an error in a change of 21% (23% among films), against a bar of 11% and 64% for predicting no change", "least_change_taken_as_resolved": "26%"}, "refractive index": {"bar": "missed, with an error in a change of 4.1% among films, against a bar of 3.5% and 19% for predicting no change", "least_change_taken_as_resolved": "7%"}, "dielectric constant κ": {"bar": "missed, with an error in a change of 37% (45% among films), against a bar of 15% and 90% for predicting no change", "least_change_taken_as_resolved": "57%"}, "mean bond length": {"bar": "missed, with an error in a change of 2.7% among films, against a bar of 2% and 22% for predicting no change", "least_change_taken_as_resolved": "4%"}, "mean coordination number": {"bar": "missed, with an error in a change of 13% (15% among films), against a bar of 10% and 69% for predicting no change", "least_change_taken_as_resolved": "17%"}}}, "atoms_in_the_cell": {"Ga": 6, "In": 14, "O": 62, "Sn": 16}, "density_g_per_cm3": 6.261, "youngs_modulus_gpa": 105.738, "mean_coordination": 5.444, "mean_bond_length_angstrom": 2.071, "formation_energy_ev_per_atom": -1.793, "static_dielectric_constant": 12.609, "refractive_index": 2.083, "bulk_modulus_gpa": 106.289, "shear_modulus_gpa": 39.626, "electronic_dielectric_constant": 4.125, "hse06_gap_between_levels_at_gamma_ev": 2.446, "failures": [], "structure_from_the_learned_potential": {"cubic_cell_side_angstrom": 10.944, "positions_angstrom": {"Ga": [[10.922, 0.572, 6.972], [0.18, 1.54, 2.14], [6.977, 10.175, 10.58], [2.831, 4.778, 6.006], [1.574, 9.411, 5.414], [2.651, 0.773, 9.01]], "In": [[4.307, 4.037, 0.216], [2.365, 4.431, 2.909], [7.901, 4.649, 5.822], [2.388, 3.626, 8.67], [8.938, 9.917, 2.445], [7.224, 7.446, 8.037], [9.562, 7.918, 10.858], [10.368, 5.637, 8.51], [2.452, 6.579, 0.345], [0.757, 7.469, 2.838], [4.356, 9.719, 6.67], [5.707, 9.916, 3.726], [8.529, 6.322, 3.083], [5.251, 6.547, 5.185]], "O": [[10.293, 3.887, 9.863], [8.788, 6.897, 9.226], [10.821, 9.971, 5.963], [7.902, 7.436, 1.333], [1.411, 4.639, 4.82], [0.213, 6.404, 10.601], [6.589, 2.95, 5.231], [10.683, 8.83, 1.638], [4.149, 3.39, 2.173], [5.995, 6.419, 9.595], [2.596, 8.677, 1.112], [1.175, 4.729, 7.39], [9.599, 0.725, 8.272], [4.085, 4.891, 4.472], [8.244, 1.777, 10.439], [3.946, 2.378, 9.744], [3.74, 6.19, 6.736], [6.491, 2.211, 7.766], [0.016, 0.735, 0.379], [2.432, 6.45, 2.49], [6.596, 5.973, 6.699], [2.841, 10.767, 10.589], [7.144, 2.751, 2.66], [5.312, 8.282, 7.797], [7.336, 0.065, 3.328], [0.214, 9.1, 9.985], [5.476, 8.663, 2.022], [8.844, 8.417, 3.86], [4.284, 0.042, 2.54], [5.97, 0.101, 5.969], [10.504, 5.827, 2.514], [4.282, 2.058, 4.501], [0.746, 1.976, 6.158], [0.695, 7.955, 4.758], [6.785, 10.815, 8.873], [1.408, 10.944, 2.418], [8.832, 0.986, 5.849], [1.553, 2.456, 3.07], [4.95, 8.538, 4.978], [5.728, 0.47, 0.248], [9.189, 6.271, 5.219], [10.045, 2.922, 1.44], [8.221, 9.026, 6.895], [6.682, 5.424, 3.845], [8.553, 9.806, 0.348], [9.292, 3.477, 4.551], [6.245, 3.396, 10.779], [1.263, 2.034, 9.229], [5.588, 8.893, 10.477], [9.763, 0.799, 3.119], [2.846, 10.627, 5.015], [4.028, 0.604, 7.739], [1.355, 10.677, 8.068], [8.545, 5.016, 1.004], [2.707, 7.715, 9.415], [1.759, 4.443, 0.809], [9.457, 4.26, 7.179], [10.825, 7.507, 7.439], [4.554, 6.017, 0.962], [2.539, 8.651, 6.801], [3.362, 5.189, 9.611], [3.608, 3.347, 6.94]], "Sn": [[7.969, 3.167, 0.885], [4.266, 6.744, 8.564], [10.648, 4.752, 0.777], [8.261, 1.741, 4.111], [2.84, 0.987, 3.514], [7.744, 0.101, 7.179], [10.212, 1.852, 9.825], [1.139, 10.004, 0.601], [6.07, 7.208, 0.602], [9.751, 8.167, 5.705], [5.937, 1.756, 9.617], [4.284, 9.89, 0.836], [4.995, 1.949, 6.421], [5.504, 3.646, 3.618], [10.886, 3.729, 5.852], [1.252, 8.665, 8.343]]}}, "structure_relaxed_by_dft": {"cubic_cell_side_angstrom": 10.926, "positions_angstrom": {"Ga": [[10.91, 0.579, 6.941], [0.174, 1.541, 2.142], [6.958, 10.152, 10.549], [2.821, 4.775, 5.999], [1.574, 9.385, 5.398], [2.649, 0.785, 8.993]], "In": [[4.283, 4.017, 0.224], [2.361, 4.421, 2.907], [7.881, 4.614, 5.836], [2.383, 3.637, 8.663], [8.9, 9.878, 2.446], [7.221, 7.432, 8.037], [9.552, 7.913, 10.843], [10.35, 5.618, 8.496], [2.462, 6.563, 0.338], [0.802, 7.483, 2.807], [4.348, 9.703, 6.659], [5.689, 9.9, 3.728], [8.522, 6.292, 3.092], [5.247, 6.533, 5.175]], "O": [[10.255, 3.881, 9.857], [8.781, 6.874, 9.223], [10.794, 9.942, 5.95], [7.903, 7.454, 1.354], [1.398, 4.657, 4.801], [0.226, 6.394, 10.585], [6.579, 2.939, 5.223], [10.656, 8.829, 1.638], [4.136, 3.363, 2.173], [6.001, 6.412, 9.591], [2.578, 8.658, 1.12], [1.17, 4.737, 7.379], [9.578, 0.701, 8.251], [4.077, 4.876, 4.465], [8.225, 1.776, 10.42], [3.918, 2.36, 9.732], [3.756, 6.175, 6.734], [6.469, 2.256, 7.761], [0.027, 0.76, 0.368], [2.457, 6.428, 2.477], [6.598, 5.971, 6.685], [2.83, 10.748, 10.573], [7.121, 2.744, 2.641], [5.321, 8.283, 7.785], [7.312, 0.067, 3.312], [0.218, 9.087, 9.966], [5.451, 8.636, 2.033], [8.804, 8.386, 3.874], [4.271, 0.049, 2.537], [5.974, 0.1, 5.955], [10.5, 5.847, 2.498], [4.279, 2.051, 4.497], [0.742, 1.981, 6.102], [0.693, 7.925, 4.736], [6.772, 10.802, 8.841], [1.41, 10.925, 2.417], [8.82, 0.999, 5.833], [1.542, 2.462, 3.078], [4.925, 8.516, 4.968], [5.706, 0.471, 0.243], [9.202, 6.218, 5.228], [10.006, 2.938, 1.476], [8.218, 8.996, 6.883], [6.663, 5.415, 3.823], [8.546, 9.804, 0.334], [9.273, 3.478, 4.524], [6.224, 3.401, 10.754], [1.231, 2.037, 9.152], [5.556, 8.865, 10.463], [9.744, 0.777, 3.115], [2.844, 10.622, 5.02], [4.031, 0.601, 7.726], [1.362, 10.657, 8.043], [8.511, 5.032, 1.007], [2.715, 7.718, 9.404], [1.76, 4.406, 0.797], [9.439, 4.208, 7.187], [10.808, 7.482, 7.433], [4.567, 5.99, 0.978], [2.54, 8.617, 6.787], [3.368, 5.192, 9.597], [3.595, 3.334, 6.933]], "Sn": [[7.948, 3.179, 0.874], [4.273, 6.747, 8.556], [10.631, 4.748, 0.784], [8.249, 1.738, 4.091], [2.832, 0.994, 3.516], [7.743, 0.077, 7.149], [10.184, 1.848, 9.788], [1.13, 9.999, 0.599], [6.072, 7.192, 0.622], [9.741, 8.127, 5.694], [5.926, 1.758, 9.598], [4.269, 9.873, 0.843], [4.99, 1.945, 6.414], [5.491, 3.632, 3.612], [10.861, 3.741, 5.824], [1.252, 8.651, 8.326]]}}, "run_times": ["melt and quench on the learned potential PET-MAD-S 1.6, 3 runs (98 to 103 atoms): 2,195 to 3,786 s each on 16 vCPUs (AMD EPYC, Intel Xeon).", "r²SCAN response to a field in our DFT code, 4 runs (98 to 103 atoms): 29 to 32 s each on one H100."]}